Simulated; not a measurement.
{"formula": "Sc2MgHfN", "space_group": "P4/mmm", "property": "orbital make-up of the electronic states", "method": {"name": "r²SCAN, with Löwdin's projections of the states", "program": "our DFT code", "known_error": "In our tests on 61 crystals, our DFT code and VASP agreed within 0.05 eV on a centre and 1 point on a share nine times in ten, but another choice of orbitals often changes a share by 10 to 60% of itself, and typically moves a centre by 0.1 eV, or by 0.3 for an early metal's d and 0.7 for a metal's p."}, "notes": ["Our DFT code projects the states on free atoms' orbitals, made orthogonal by Löwdin's method, and our own script averages over energy, so counts and shares are approximate.", "A shell's centre is the mean energy of the middle 80% of its filled states, over all its element's atoms, and its marks are the means around their 10% and 90% points. Its count includes its share of the bonds, so a formally empty shell has one too.", "What a shell has below the lowest energy that is counted, as in the 2s bands of N, O and F, is left out, so its count can be short.", "Energies are from the Fermi level, and states are counted down to −12 eV. A shell may have gaps between its marks, so its centre is a mean and needn't be a level. Weight in a distant band can pull a mark far out, and the centre too.", "Densities of states are of both spins, and are converged to about 5%, except beside narrow peaks and in dips. Those at the Fermi level are averaged over about 0.1 eV, so beside a steep edge they take in its tail.", "The rest of the states lies in shells that aren't named, such as most elements' outer s, or in no orbital, as between the atoms. Most metals' empty p shells aren't projected on, so their neighbours' counts and shares take in part of that weight.", "The d shell of Sc is wide enough to take in part of the neighbours' states, so its weight in the filled states and at the Fermi level can be too high.", "These states are calculated without spin–orbit coupling, which would split Hf 5d."], "values": {"filled_shells": {"Sc 3d": {"electrons_per_atom": 1.9, "centre_eV": -1.59, "lower_mark_eV": -4.8, "upper_mark_eV": -0.3}, "Hf 5d": {"electrons_per_atom": 3.1, "centre_eV": -1.78, "lower_mark_eV": -4.9, "upper_mark_eV": -0.4}, "N 2p": {"electrons_per_atom": 4.2, "centre_eV": -4.6, "lower_mark_eV": -5.8, "upper_mark_eV": -3.4}}, "states_at_the_fermi_level_per_eV_per_atom": 0.4, "mean_states_per_eV_per_atom_in_ranges_from_the_fermi_level": {"−1.5 to 0 eV": 0.71, "−0.3 to 0 eV": 0.4, "0 to 0.3 eV": 0.45, "0 to 1.5 eV": 0.71}, "shares_at_the_fermi_level_percent": {"Sc 3d": 57, "Hf 5d": 37, "N 2p": 2, "the rest": 5}, "states_at_the_fermi_level_per_eV_per_atom_of_its_element": {"Sc 3d": 0.56, "Hf 5d": 0.74, "N 2p": 0.033}}, "structure": {"cell": {"a": 4.494, "c": 4.455}, "sites": [["Sc", "2e", 0, 0.5, 0.5], ["Mg", "1a", 0, 0, 0], ["Hf", "1c", 0.5, 0.5, 0], ["N", "1d", 0.5, 0.5, 0.5]], "relaxed_in": "r²SCAN", "starting_structure": "a calculated one from the Alexandria database"}, "ground_state": {"method": "r²SCAN", "program": "our DFT code", "energy_above_hull_meV_per_atom": 55, "magnetic_order": "none"}, "notes_on_the_results": {"notes": ["Within 1.5 eV of the Fermi level the density of states, per eV and atom and averaged over about 0.1 eV, is highest (1.62) at the upper end of that range. Within 1.5 eV of the Fermi level it is lowest (0.39) at −0.10 eV."]}, "run_times": {"this_property": ["Our DFT code, r²SCAN single point with density of states (5 atoms, 8×8×8 k-mesh, 15×15×15 k-mesh for the density of states): 29 s on 4 vCPUs (AMD EPYC)."]}}